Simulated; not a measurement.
{"formula": "ThNi2H2", "space_group": "P6/mmm", "property": "Bader charges", "method": {"name": "r²SCAN, with Bader's analysis of the density", "program": "our DFT code", "known_error": "In our tests on over 100 crystals, our DFT code's and VASP's mean charges of an element differed by 0.01 e in the median, and by about 0.3 e at most, in perchlorates, where our DFT code's match a calculation with all the electrons."}, "notes": ["A Bader charge is not an oxidation state: in a salt it's usually smaller, and in an alloy it also counts how the atoms share the space.", "Our own script averages the atoms' charges, and gives any maximum of the density on a bond between two like atoms of a non-metal or metalloid to those atoms.", "Electrons between the atoms, as in an electride, count as an atom's unless the density has a maximum there.", "The values leave out spin–orbit coupling."], "values": {"mean_charges_e": {"Th": 1.74, "Ni": -0.46, "H": -0.41}, "mean_basin_volumes_Å3": {"Th": 20.1, "Ni": 13.6, "H": 4.6}}, "structure": {"cell": {"a": 4.325, "c": 3.486}, "sites": [["Th", "1a", 0, 0, 0], ["Ni", "2d", "1/3", "2/3", 0.5], ["H", "2c", "1/3", "2/3", 0]], "relaxed_in": "r²SCAN", "starting_structure": "a calculated one from the Materials Project"}, "ground_state": {"method": "r²SCAN", "program": "our DFT code", "energy_above_hull_meV_per_atom": 78, "magnetic_order": "none"}, "run_times": {"this_property": ["Our DFT code, r²SCAN single point with Bader charges (5 atoms, 2,016 k-points): 9 s on 4 vCPUs (AMD EPYC)."]}}